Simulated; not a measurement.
{"formula": "BaAg2S2", "space_group": "I4/mmm", "property": "electric field gradients and quadrupole couplings", "method": {"name": "r²SCAN", "program": "dft", "known_error": "In our tests on 74 crystals, 83 quadrupole couplings of various elements lay typically 10% from the measured ones, and within 25% four times in five, though small ones can be far off."}, "notes": ["The gradients are for atoms at rest. Vzz is the tensor's principal value of largest size. A coupling is the size of eQVzz/h, for the isotope's tabulated quadrupole moment Q (Stone, IAEA, INDC(NDS)-0833, 2021).", "The remaining notes are on the crystal's structure and ground state.", "r²SCAN puts Cu's and Ag's filled d levels too high, so such a compound's gap is typically 0.6 to 1.1 eV too narrow, and can close."], "caution": "The crystal's structure or ground state is in some doubt; see the notes after the results.", "structure": {"cell": {"a": 4.075, "c": 13.706}, "sites": [["Ag", "4d", 0, 0.5, 0.25], ["Ba", "2a", 0, 0, 0], ["S", "4e", 0, 0, 0.3774]], "relaxed_in": "r²SCAN", "starting_structure": "a calculated one from the Open Quantum Materials Database"}, "values": {"sites": {"Ag": {"Vzz_1e21_V_per_m2": -1.05, "asymmetry": 0.0}, "Ba": {"Vzz_1e21_V_per_m2": 0.72, "asymmetry": 0.0, "isotope": "137Ba", "quadrupole_coupling_size_MHz": 4.12, "highest_NQR_line_MHz": 2.06}, "S": {"Vzz_1e21_V_per_m2": 3.46, "asymmetry": 0.0, "Vzz_axis": "along c", "isotope": "33S", "quadrupole_coupling_size_MHz": 5.8, "highest_NQR_line_MHz": 2.9}}}, "ground_state": {"method": "r²SCAN", "program": "dft", "energy_above_hull_meV_per_atom": 44, "magnetic_order": "none"}, "notes_on_the_results": {"notes": ["By Löwdin's projections, S's p orbital along the axis of Vzz holds 1.60 electrons, and the two across it 1.65 each on average. These counts move charge from anions to cations, so they compare only between sites with like neighbours, and to about 0.03 electron. In our tests an imbalance of under 0.2 electron followed the gradient poorly.", "The remaining notes are on the crystal's structure and ground state.", "The crystal lies 44 meV per atom above another structure of this formula, one from our own calculations in space group R-3.", "Another structure of this formula, a measured one (COD 1509711) in space group P-3m1, lies 18 meV per atom below the crystal."]}, "run_times": {"this_property": ["r²SCAN single point with electric field gradients (5 atoms, 400 k-points): 7 s on 4 vCPUs (AMD EPYC).", "r²SCAN single point (5 atoms, 400 k-points): 7 s on 4 vCPUs (AMD EPYC).", "Together these used 56 vCPU-seconds."]}}